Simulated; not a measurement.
{"formula": "Nb3Se3S", "space_group": "P6_3/m", "property": "random alloy", "of": {"alloy": "Nb3(Se1-xSx)4", "x": 0.25}, "method": {"name": "r²SCAN on a special quasirandom cell of 56 atoms, at 0 K and without the entropy of mixing", "program": "The DFT code, and icet 4.0 for the arrangement", "known_error": "We have no test on such alloys, and in our tests on eight alloys of two metals, the mixing energy missed the measured or fitted one by 17 meV per atom on average, and by 48 in Cu–Au."}, "notes": ["Neither end member was found to have moments, and the cell was calculated without spin.", "The distances are means over each shared site's 4 or 6 nearest atoms.", "S is spread evenly over 2 kinds of site, though real atoms may prefer one.", "The formation energy is relative to bcc Nb, trigonal Se and orthorhombic S₈."], "values": {"mixing_energy_meV_per_atom": 7.4, "interaction_parameter_eV_per_shared_site": 0.069, "formation_energy_eV_per_atom": -1.089, "density_g_per_cm3": 6.08, "volume_Å3_per_atom": 21.39, "volume_above_vegards_law_percent": 0.1, "mean_nearest_neighbour_distances_Å": {"Nb–Se": 2.66, "Nb–S": 2.57}}, "structure": {"cell": {"a": 10.006, "c": 3.453}, "sites": [["Nb", "6h", 0.4865, 0.1074, 0.25], [{"Se": 0.75, "S": 0.25}, "2c", "1/3", "2/3", 0.25], [{"Se": 0.75, "S": 0.25}, "6h", 0.3429, 0.2828, 0.25]], "relaxed_in": "r²SCAN", "starting_structure": "one between the relaxed Nb3Se4 and Nb3S4, both begun in the structure of Nb3Se4, which is a measured one from the Crystallography Open Database"}, "ground_state": {"method": "r²SCAN", "program": "dft", "energy_above_hull_meV_per_atom": 19}, "notes_on_the_results": {"notes": ["Among measured and predicted phases the hull is of Nb3Se3S (P6_3/m), and lies 12 meV per atom below the end members in this structure, from which the mixing energy is taken.", "The mixing energy takes the end members on their usual meshes, and would be 7.9 meV per atom with them on the cell's own k-points. In our tests on small cells of metals, the k-points left errors of up to 4 meV per atom in the mixing energy.", "The structure is the supercell's average, in Nb3Se4's symmetry, and the atoms lie up to 0.17 Å from its sites. A learned potential took the relaxation's first steps, and DFT finished it.", "The crystal lies 19 meV per atom above another structure of this formula, one built by analogy with a form of Nb₃AsTe₃, in space group P6_3/m. That structure has a formation energy of −1.109 eV per atom and 21.0 Å³ per atom, and is listed with 14 atoms in its primitive cell. On its own mesh of k-points, that structure's gap is zero in r²SCAN."]}, "run_times": {"this_property": ["r²SCAN single point, 2 runs (14 atoms): 10 s (160 k-points, light settings) and 19 s (63 k-points, spin-polarised) on 4 vCPUs (AMD EPYC).", "r²SCAN single point, 3 runs (14 atoms): from 9 s to 9 s (both of those: 160 k-points, spin-polarised, light settings) on 16 vCPUs (AMD EPYC), summing to 27 s.", "r²SCAN relaxation (14 atoms, 176 k-points, 6 steps): 16 s on 16 vCPUs (AMD EPYC).", "r²SCAN single point with band energies (14 atoms, 176 k-points, bands at 122 k-points): 21 s on 16 vCPUs (AMD EPYC).", "The learned potential PET-MAD, first guess at the structure, which DFT may not use (14 atoms): 11 s on 4 vCPUs (Intel Xeon).", "r²SCAN single point, 4 runs (14 atoms): from 8 s (176 k-points, light settings) to 1.9 min (320 k-points) on 4 vCPUs (AMD EPYC), summing to 3.5 min.", "r²SCAN single point, 4 runs: from 6 s (14 atoms, 375 k-points) to 2.4 min (56 atoms, 80 k-points) on 16 vCPUs (AMD EPYC), summing to 2.7 min.", "r²SCAN relaxation, 2 runs: 10 s (14 atoms, 176 k-points, 7 steps) and 2.3 min (56 atoms, 48 k-points, 5 steps) on 16 vCPUs (AMD EPYC).", "r²SCAN single point with band energies (14 atoms, 192 k-points, bands at 122 k-points): 10 s on 16 vCPUs (AMD EPYC).", "The learned potential PET-MAD, relaxations of the shaken end members, with the choice of their supercell (56 atoms): 32 s on 4 vCPUs (Intel Xeon).", "icet and the learned potential PET-MAD, search for a special quasirandom structure, and its relaxation to start DFT from (56 atoms): 50 s on 4 vCPUs (Intel Xeon).", "Together these used 2.1 vCPU-hours.", "Its runs, timed or not, include those on its pure end members."]}}